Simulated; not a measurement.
{"formula": "Tl3Sc3NpSe8", "space_group": "R-3m", "property": "effective masses", "method": {"name": "r²SCAN+rVV10 without spin–orbit coupling or phonons, as the bare bands' conductivity masses, averaged over each edge's carriers at 300 K", "program": "The DFT code and BoltzTraP2 26.3.1", "known_error": "We have no test on magnets or on bands as narrow as its electrons', whose masses depend strongly on the functional, and whose real carriers often hop as small polarons."}, "notes": ["A carrier's mass is the harmonic mean over directions.", "The distance to the next band is the least at one k-point, among the states within 0.1 eV of the edge.", "The masses are averaged over magnetic domains.", "The moments are held in their order, which a real crystal may have lost at 300 K. Another order, even of nearly the same energy, can halve or double a heavy mass.", "In reality an actinide's 5f bands are much changed by spin–orbit coupling and by correlation, which are left out, so the figures for any edge that is made of them are only a rough guide.", "The remaining notes are on the crystal's structure and ground state.", "A partly filled 5f shell has several states in r²SCAN, and a calculation can end in one that is up to 0.1 eV per atom above the lowest, with another gap and another ranking of the magnetic orders.", "The ground state's moments on neptunium are the spins alone, without the orbital moments that spin–orbit coupling brings. The real moments on neptunium, and their order, may be quite different, or they may vanish.", "r²SCAN puts the filled 5f levels of neptunium too high and the empty ones too low, so the real gap may be much wider than r²SCAN's. The ground state leaves out spin–orbit coupling, which may narrow or close its gap.", "r²SCAN+rVV10 can choose the wrong magnetic order, or give one to a crystal that really has none."], "caution": "Some of these results are doubtful; see the notes after them.", "values": {"electron_mass_mₑ": 4.2, "electron_masses_by_direction_mₑ": {"in the ab plane": 2.9, "along c": 37}, "electron_density_of_states_mass_mₑ": 5.7, "effective_density_of_conduction_states_at_300_K_per_cm3": 3.4e+20, "distance_to_the_next_conduction_band_of_its_spin_eV": 0.04, "hole_mass_mₑ": 0.33, "hole_masses_by_direction_mₑ": {"in the ab plane": 0.61, "along c": 0.17}, "hole_density_of_states_mass_mₑ": 0.39, "effective_density_of_valence_states_at_300_K_per_cm3": 6.1e+18, "distance_to_the_next_valence_band_of_its_spin_eV": 0.56}, "structure": {"cell": {"a": 7.906, "c": 23.029}, "sites": [["Tl", "9d", 0.5, 0, 0.5], ["Sc", "9e", 0.5, 0, 0], ["Np", "3a", 0, 0, 0], ["Se", "6c", 0, 0, 0.2684], ["Se", "18h", 0.1611, 0.8389, 0.5998]], "relaxed_in": "r²SCAN+rVV10", "starting_structure": "a calculated one from the Alexandria database"}, "ground_state": {"method": "r²SCAN+rVV10", "program": "dft", "energy_above_hull_meV_per_atom": 18, "magnetic_order": "antiferromagnetic", "kind_of_order_is_decided_in_this_method": false}, "notes_on_the_results": {"notes": ["The gap of these bands, 0.56 eV, is well under HSE06's, 1.03, so a light band's mass is probably too light.", "The magnetic cell is twice as large as the crystal's primitive cell. That folds the bands, so the next band can be the same one, brought from another wavevector.", "The remaining notes are on the crystal's structure and ground state.", "The magnetic order is undecided, since the states that were compared may fill their orbitals differently."]}, "run_times": {"this_property": ["r²SCAN+rVV10 single point with band energies, 2 runs (30 atoms, 60 k-points, bands at 25 k-points, spin-polarised): 8.7 to 12 min each on 16 vCPUs (Intel Xeon).", "r²SCAN+rVV10 single point with band energies, 6 runs (30 atoms, 60 k-points, spin-polarised): from 28 min (bands at 266 k-points) to 46 min (bands at 320 k-points) on 32 vCPUs (Intel Xeon), summing to 3.6 h.", "BoltzTraP2, band interpolation and Boltzmann transport (30 atoms, 12 bands, 663 irreducible k-points): 18 s on 4 vCPUs (AMD EPYC).", "Together these used 122 vCPU-hours."]}}